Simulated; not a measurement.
{"film": "amorphous In–Ga oxide (In:Ga = 1:2)", "defect": "a proton", "series": "Protons in whole cells of amorphous In–Ga–Zn oxides, from film to film", "method": "Plane-wave PAW DFT in our DFT code, at the one k-point (¼, ¼, ¼) and at the film's own fixed lattice. r²SCAN found the structures, with the middle of a smooth cutoff at 330 eV in the searches and then at 540 eV. HSE06, DD-PBE0 and HISS are single points at those structures, at 510 eV. DD-PBE0 has 1/ε∞ = 0.284 of exact exchange, by the film's calculated ε∞, and HISS is a double range-separated hybrid. An even number of electrons was relaxed without spin, and then tested for a lower magnetic state in r²SCAN, but not in the hybrids. \"HSE06, relaxed\" has each structure converged again in HSE06. The search alone was at the k-point (½, ½, ½). A site is named by the metals about its O in the perfect film. The proton was relaxed from three starts on every O, and from more on the lower ones, with no anneal of the film. The hydride was relaxed in holes throughout the cell, and again about the lowest. A minimum or a hop wasn't kept if its atoms that move over 0.5 Å are 20 or more, and form a chain across the cell, and so join their own images. A glass can relax for good when it's disturbed. So at low or limiting minima the defect was undone and the film relaxed, and any gain of over 0.05 eV was added back there, and at each minimum that is nearer to that film than to the first. That test can miss a gain, so a low site may still owe some of its depth to one. It can also find a gain that a form hadn't taken, which puts that form too high. At −1, H was also searched throughout the cell as a hydroxyl beside two electrons that metals trap, mostly by drawing two metals together as the O between them made way. That search was at (¼, ¼, ¼), and passed over any form whose undoing left the glass itself lower. Each such form has its own correction for images. It had no hops, so how fast it arises is unknown. Hops between those minima were then tried in rounds, the likeliest to carry the flow first, by nudged elastic bands or from guessed saddles, and each saddle was converged and relaxed down both sides. It gets the lesser of their gains, and lies no lower than either. A converged elastic band also joins its own ends, at its top, and a low one that failed to was run longer, with twice the images. A band can step over a narrow saddle or a gain, or pass through a minimum or a hop that spans the cell, and so may join its ends too low. The search paired only minima whose O lie within 3.5 Å in the perfect film, and tried at most two hops between two O. But the film can shift two O together, so a last stage also allowed pairs whose O lie further apart, and any hop that was guessed to be low. It tried those that were likely to lower the way across, in up to six rounds. The long-range barrier is the top of the lowest way that was found from a site to its own periodic image, over the cell's lowest site, without the zero-point energy. The diffusivity D is that of one defect in equilibrium on the whole periodic network, as the mean of three axes. The search aims at the lowest way in any direction, so D is often that of one channel, which repeats from cell to cell. Rates are from harmonic transition-state theory with quantum modes and no thermal expansion, times Skodje and Truhlar's tunnelling factor for a parabolic barrier. A prefactor is one saddle's rate divided by exp(−barrier/kT), so it includes the zero-point energy, which the barrier leaves out. Every method's rate has r²SCAN's prefactor, in which any other mode within 15 cm⁻¹ of zero counts as 15. The modes are the whole cell's, at the search's settings. A site's share of the time includes its vibrations' free energy, and a rate from the lowest site counts only for that site's share. Only the sites and saddles that matter most were converged at 540 eV, and have their own hybrids and modes. The rest keep the search's energies, moved as those moved on average, though a hybrid can reorder them by a few tenths of an eV. A linear fit of ours, of the hybrids' energies to interatomic distances, then picked any further minima of charge +1 that a hybrid might put under the lowest, and up to three of those were converged too. One was passed over if it lay in another relaxed film, or if its own or a neighbour's undoing showed a gain in r²SCAN, or by that fit one of over half its depth in a hybrid. No value is the fit's. It also picked saddles to converge, where their assumed heights made a hybrid's way across seem too low or too high. A step's free energy is never taken as lower than that of either end. Where unconverged minima more than halved D in that way, the weightiest were converged too. A missed hop would make D too low, and a missed deeper site too high. A real film also has rarer and deeper sites than one cell, and other defects that trap, so fewer defects should move more slowly there. A formation energy has the Fermi level at the same method's conduction edge, with the atoms at rest, counts O from ½O₂ and H from ½H₂, and has Kumagai and Oba's correction for a charge's images, as the mean over the cell's converged structures at that charge. The level is the Fermi level at which the lowest forms that were found at the two charges tie, wherever they lie in the cell. It's counted from that edge, so one in the gap is negative. D at the edge is for the Fermi level at the conduction edge, if the proton freely becomes the cell's lowest hydride or, where that was searched, its lowest hydroxyl beside two trapped electrons, which are assumed not to move. It counts H's own three modes in each. A hydride can in fact hop, which may raise it by several decades where the (+1/−1) level is in the gap, while a lower form at −1 would lower it. In, Ga and Zn count as bonded to O within 2.65, 2.35 and 2.5 Å, and to H within 2.45, 2.2 and 2.25. A bond to O is broken or made if it passes that by 0.15 Å on both sides.", "film's_making": "The film is modelled by 8 cubic, periodic and stoichiometric cells of 180 atoms, with no surface and no hydrogen of their own. A learned potential cooled each from a melt, at 10 K/ps from 1,900 to 700 K, at no pressure. r²SCAN relaxed the cells to zero pressure, though a cube keeps a shear stress of about 1 GPa, and aged them: it put a vacancy (neutral, and +2) or a proton at each O, or a hydride beside each metal atom, relaxed, undid that and relaxed again, and kept any form that was over 0.04 eV lower with no O–O or metal–metal bond. A wider search can still find lower ones. A sputtered or ALD film isn't made so, and its structure may differ.", "known_errors": "In six cells of different compositions, r²SCAN's search went on with more starts at every O and about 70% more hops, but within its limits on which minima it pairs. That moved the barrier by at most 0.04 eV (3%), and D at 300 °C by at most 0.4 of a decade. An anneal by a learned potential, of 32 ps at up to 900 K, then led to a deeper site in two, by 0.12 and 0.18 eV (9 and 15% of the barrier, and about a decade in D), or in all six, by up to 0.5, if changes that span the cell count. In 14 cells the lowest site and the two weightiest saddles were converged again in a cell eight times as large, in r²SCAN at the lower cutoff and with no new search. The heights of 27 saddles moved by 0.12 eV (root mean square; 9% of the mean barrier), and by up to 0.3, while 1 didn't converge. None of those cells was of lowered density. Some of a site's depth in a hybrid may be a gain of the film's that r²SCAN lacks. The remaining tests were of single hops in such films. At the full cutoff and with opposite finite differences, 12 hops' r²SCAN prefactors moved by 0.08 of a decade (root mean square; 20%), but the harmonic approximation itself wasn't tested. At the same structures, 31 r²SCAN barriers differed in VASP by 0.05 eV (root mean square; 6%). Against the RPA at the same structures, 36 barriers of defects with H were on average 12% lower in r²SCAN, and 7 to 8% in HSE06 and DD-PBE0, while HISS's scattered by 12%. For 24 of bare vacancies, the root mean square difference was 5% in HSE06 and DD-PBE0, 10% in r²SCAN and 14% in HISS.", "lab_check": "For H⁺ in crystalline In₂O₃, HSE06's diffusivity at 450 °C was 6 times the measured one, within our bar of 30 times, but its activation energy was 44% (0.21 eV) too high, which misses our bar of 25%. In amorphous InGaZnO₄, HSE06's diffusivity (a geometric mean of eight cells) was off from four measured ones by a factor of 12 (from the logarithms' root mean square), within the bar of 30, being about 12 times too low at 100 °C and 19 times too high at 400. Its activation energy was 54% (0.44 eV) over the slope through those four, which misses the bar of 25%, and the other methods' were 46 to 68% over. The search was widened after the first comparison, in which HSE06 had a factor of 14 and 61%. The four are from one study, by way of a later paper's figure, of films rich in H whose ratio we took to be 1:1:1, and don't lie on one line: deuterium's slope up to 200 °C is 0.89 eV, and H's from 300 °C is 1.29. In crystalline ZnO, where we set no bar as measured slopes disagree, HSE06's diffusivity at 300 °C was about 85 times two measured ones, which traps may lower. Models of films' anneals and transistors' drift that were built on like calculations have missed their tests against measurements.", "cell": {"name": "cell 6", "atoms": "In24 Ga48 O108", "side_Å": 13.07, "film's_density_g/cm³": 5.82, "defects_per_cm³": "4e+20"}, "search": "480 relaxations and 371 tried hops (11 of them in the last stage) gave 323 minima and 298 saddles that were kept. Of those, 7 sites and 17 tops were converged at 540 eV and kept, which in r²SCAN at 300 °C have 97% of the defect's time and 80% of the resistance. The main ones are given.", "lowest_sites": [{"site": "O 118 (Ga2)", "hydrogen": [{"nearest_O_Å": 0.996, "next_O_Å": 1.77, "between_those_O_Å": 2.7, "nearest_O's_metals": "Ga at 1.88 Å (4 O), Ga at 1.90 Å (4 O)", "Bader_charge_e": 0.65}], "film's_change": {"furthest_move": "O by 0.47 Å", "bonds_broken": "1 Ga–O"}, "over_the_lowest_eV": {"r²SCAN": 0.0, "HSE06": 0.0, "DD-PBE0": 0.0, "HISS": 0.0, "HSE06, relaxed": 0.0}, "share_of_the_defect's_time_in_r²SCAN": {"100 °C": "86%", "400 °C": "55%"}}, {"site": "O 93 (Ga3)", "hydrogen": [{"nearest_O_Å": 1.023, "next_O_Å": 1.6, "between_those_O_Å": 2.61, "nearest_O's_metals": "Ga at 1.87 Å (4 O), Ga at 1.88 Å (4 O)", "Bader_charge_e": 0.66}], "film's_change": {"furthest_move": "O by 0.64 Å", "move_over_0.5_Å": "1 O", "bonds_broken": "1 Ga–O"}, "over_the_lowest_eV": {"r²SCAN": 0.08, "HSE06": 0.07, "DD-PBE0": 0.07, "HISS": 0.07, "HSE06, relaxed": 0.07}, "share_of_the_defect's_time_in_r²SCAN": {"100 °C": "6%", "400 °C": "10%"}}], "lowest_way_across_in_r²SCAN": {"steps": 31, "sites": "O 175 (In3), O 137 (In2Ga), O 94 (In2Ga), O 82 (InGa2), O 83 (InGa2), O 169 (Ga3), O 101 (InGa2), O 128 (InGa2), O 74 (Ga3), O 165 (Ga3), O 113 (Ga3), O 172 (InGa2), O 135 (Ga3), O 98 (In2Ga2), O 154 (In4), O 140 (In2Ga), O 175 (In3)"}, "limiting_steps": [{"step": "the proton moves to another O", "top": "a saddle", "sites": ["Ga3", "Ga3"], "H_moves_Å": 2.05, "film's_change": {"furthest_move": "In by 0.44 Å", "bonds_broken": "1 Ga–O", "bonds_made": "1 In–O"}, "hydrogen": [{"nearest_O_Å": 1.173, "next_O_Å": 1.29, "between_those_O_Å": 2.46, "nearest_O's_metals": "Ga at 1.93 Å (4 O), Ga at 1.93 Å (4 O)", "Bader_charge_e": 0.6}], "atoms_within_3.5_Å_of_the_moving_H_xyz": "H 0.00 0.00 0.00; O 0.26 -1.11 -0.30; O -0.36 1.21 0.26; Ga 0.22 -0.35 -2.07; Ga -0.20 0.68 2.00; O 1.71 0.68 -1.88; O -1.61 -0.57 2.02; O -1.37 0.63 -2.25; O 1.53 0.37 2.37; Ga -2.14 -1.78 0.75; Ga 1.63 -2.37 0.17; Ga -1.90 2.33 -0.16; O -2.57 -1.76 -1.07; Ga -3.01 -0.05 -1.66; Ga 3.07 0.85 1.44", "imaginary_wavenumber_cm⁻¹": 869, "over_the_lowest_site_eV": {"r²SCAN": 1.27, "HSE06": 1.3, "DD-PBE0": 1.33, "HISS": 1.43, "HSE06, relaxed": 1.31}, "prefactor_from_r²SCAN's_lowest_site_THz": {"100 °C": 160.0, "200 °C": 65.0, "300 °C": 38.0, "400 °C": 26.0}, "share_of_the_network's_resistance_in_r²SCAN": {"100 °C": "59%", "400 °C": "21%"}}, {"step": "the proton turns on its O", "top": "a saddle", "sites": ["InGa2"], "H_moves_Å": 2.62, "film's_change": {"furthest_move": "O by 0.75 Å", "move_over_0.5_Å": "1 O", "bonds_broken": "1 Ga–O"}, "hydrogen": [{"nearest_O_Å": 0.961, "next_O_Å": 2.05, "between_those_O_Å": 2.8, "nearest_O's_metals": "Ga at 1.86 Å (4 O), In at 2.10 Å (5 O)", "Bader_charge_e": 0.57}], "atoms_within_3.5_Å_of_the_moving_H_xyz": "H 0.00 0.00 0.00; O -0.73 -0.63 0.05; O 0.09 2.05 -0.03; Ga 1.01 1.32 1.37; Ga -0.97 -1.14 -1.72; O 0.21 0.16 -2.34; O 2.24 0.02 1.46; Ga -0.20 1.90 -1.88; In -1.23 -1.81 1.72; O 0.00 0.43 2.77; O 0.00 -2.67 -1.89; O -2.73 -2.05 0.05; O 0.70 -2.49 2.27", "imaginary_wavenumber_cm⁻¹": 507, "over_the_lowest_site_eV": {"r²SCAN": 1.11, "HSE06": 1.13, "DD-PBE0": 1.12, "HISS": 1.07, "HSE06, relaxed": 1.13}, "prefactor_from_r²SCAN's_lowest_site_THz": {"100 °C": 7.3, "200 °C": 8.4, "300 °C": 9.3, "400 °C": 10.0}, "share_of_the_network's_resistance_in_r²SCAN": {"100 °C": "13%", "400 °C": "9%"}}, {"step": "the proton moves to another O", "top": "a saddle", "sites": ["InGa2", "InGa2"], "H_moves_Å": 2.39, "film's_change": {"furthest_move": "O by 0.39 Å"}, "hydrogen": [{"nearest_O_Å": 1.2, "next_O_Å": 1.21, "between_those_O_Å": 2.37, "nearest_O's_metals": "Ga at 1.82 Å (4 O), Ga at 2.05 Å (5 O), In at 2.39 Å (6 O)", "Bader_charge_e": 0.61}], "atoms_within_3.5_Å_of_the_moving_H_xyz": "H 0.00 0.00 0.00; O -0.34 -1.15 0.02; O -0.03 1.18 -0.25; In -1.83 0.38 -1.06; Ga 1.03 1.56 1.15; Ga 1.37 -2.06 -0.66; O 1.97 -0.63 -1.68; Ga -1.22 -2.00 1.37; O 1.13 0.29 2.48; O -0.72 -0.15 -2.89; O 2.16 -1.83 1.08; O 2.79 1.18 0.63; Ga 1.02 0.31 -2.93; O -2.93 1.03 0.55", "imaginary_wavenumber_cm⁻¹": 603, "over_the_lowest_site_eV": {"r²SCAN": 1.18, "HSE06": 1.18, "DD-PBE0": 1.18, "HISS": 1.2, "HSE06, relaxed": 1.17}, "prefactor_from_r²SCAN's_lowest_site_THz": {"100 °C": 110.0, "200 °C": 59.0, "300 °C": 39.0, "400 °C": 30.0}, "share_of_the_network's_resistance_in_r²SCAN": {"100 °C": "6%", "400 °C": "8%"}, "sets_the_barrier_in": ["HSE06", "DD-PBE0", "HSE06, relaxed"]}, {"step": "the film rearranges about the defect", "top": "a saddle", "sites": ["Ga3"], "H_moves_Å": 0.23, "film's_change": {"furthest_move": "Ga by 1.20 Å", "move_over_0.5_Å": "2 Ga and 2 O", "bonds_broken": "3 Ga–O", "bonds_made": "2 Ga–O"}, "hydrogen": [{"nearest_O_Å": 0.987, "next_O_Å": 1.82, "between_those_O_Å": 2.81, "nearest_O's_metals": "Ga at 1.87 Å (4 O), Ga at 2.05 Å (5 O)", "Bader_charge_e": 0.61}], "atoms_within_3.5_Å_of_the_moving_H_xyz": "H 0.00 0.00 0.00; O -0.59 0.36 0.71; O 1.16 -0.60 -1.27; Ga -0.31 -1.76 -1.39; Ga -0.53 -0.66 2.28; O -1.79 -0.59 -1.72; O -0.31 -2.60 0.24; Ga -2.37 1.24 0.20; In 1.16 2.49 0.22; O -0.97 2.72 -0.27; O 1.17 -0.84 2.81; Ga 2.69 -0.34 1.92; O 2.81 1.38 1.17; O 1.49 2.35 -1.87", "imaginary_wavenumber_cm⁻¹": 115, "over_the_lowest_site_eV": {"r²SCAN": 1.27, "HSE06": 1.25, "DD-PBE0": 1.25, "HISS": 1.24, "HSE06, relaxed": 1.25}, "prefactor_from_r²SCAN's_lowest_site_THz": {"100 °C": 6.0, "200 °C": 6.4, "300 °C": 6.8, "400 °C": 7.0}, "share_of_the_network's_resistance_in_r²SCAN": {"100 °C": "2%", "400 °C": "6%"}, "sets_the_barrier_in": ["HISS"]}, {"step": "the proton moves to another O", "top": "a saddle", "sites": ["In2Ga", "In3"], "H_moves_Å": 2.16, "film's_change": {"furthest_move": "In by 0.43 Å"}, "hydrogen": [{"nearest_O_Å": 1.21, "next_O_Å": 1.29, "between_those_O_Å": 2.49, "nearest_O's_metals": "In at 2.16 Å (5 O), In at 2.16 Å (4 O), In at 2.62 Å (6 O)", "Bader_charge_e": 0.59}], "atoms_within_3.5_Å_of_the_moving_H_xyz": "H 0.00 0.00 0.00; O -0.89 -0.02 0.82; O 1.08 -0.10 -0.69; In -0.46 -2.13 0.75; Ga 1.21 1.87 -0.94; O -1.29 -1.05 -1.82; In 0.31 0.97 2.32; O 1.60 1.90 0.92; O 1.29 -1.79 1.76; O -0.01 1.52 -2.46; In 2.75 -0.80 0.63; In 0.46 -0.64 -2.85; In -2.06 0.89 -2.04; O -0.66 3.18 -0.26", "imaginary_wavenumber_cm⁻¹": 1103, "over_the_lowest_site_eV": {"r²SCAN": 1.21, "HSE06": 1.18, "DD-PBE0": 1.2, "HISS": 1.26, "HSE06, relaxed": 1.17}, "prefactor_from_r²SCAN's_lowest_site_THz": {"100 °C": 540.0, "200 °C": 200.0, "300 °C": 110.0, "400 °C": 79.0}, "share_of_the_network's_resistance_in_r²SCAN": {"100 °C": "0%", "400 °C": "0%"}, "sets_the_barrier_in": ["r²SCAN"]}], "long-range_barrier_eV": {"r²SCAN": 1.21, "HSE06": 1.18, "DD-PBE0": 1.18, "HISS": 1.24, "HSE06, relaxed": 1.17}, "its_range_across_methods": {"eV": 0.07, "percent_of_their_mean": 5}, "that_barrier_plus_the_lowest_site's_formation_energy_eV": {"r²SCAN": 0.31, "HSE06": 0.44, "DD-PBE0": 0.86, "HISS": 0.83, "HSE06, relaxed": 0.47}, "level_(+1/−1)_between_the_lowest_forms,_with_H⁻_alone_at_−1,_from_the_conduction_edge_eV": {"r²SCAN": 0.78, "HSE06": 0.61, "DD-PBE0": 0.17, "HISS": 0.23, "HSE06, relaxed": 0.58}, "that_level_with_the_lower_of_H⁻_and_a_hydroxyl_beside_two_trapped_electrons_eV": {"r²SCAN": 0.57, "HSE06": 0.38, "DD-PBE0": -0.04, "HISS": 0.09, "HSE06, relaxed": 0.35}, "methods_agree_on_that_one's_sign": false, "diffusivity": {"100 °C": {"log10_of_D_in_cm²/s": {"r²SCAN": -17.0, "HSE06": -17.2, "DD-PBE0": -17.1, "HISS": -17.3, "HSE06, relaxed": -17.2}, "range_in_decades": 0.3, "log10_of_D_at_the_edge": {"r²SCAN": -17.0, "HSE06": -17.2, "DD-PBE0": -18.3, "HISS": -17.3, "HSE06, relaxed": -17.2}, "proton's_over_deuteron's_in_r²SCAN": 2.6}, "200 °C": {"log10_of_D_in_cm²/s": {"r²SCAN": -13.8, "HSE06": -13.9, "DD-PBE0": -13.9, "HISS": -14.1, "HSE06, relaxed": -14.0}, "range_in_decades": 0.2, "log10_of_D_at_the_edge": {"r²SCAN": -13.8, "HSE06": -13.9, "DD-PBE0": -14.8, "HISS": -14.1, "HSE06, relaxed": -14.0}, "proton's_over_deuteron's_in_r²SCAN": 1.9}, "300 °C": {"log10_of_D_in_cm²/s": {"r²SCAN": -11.8, "HSE06": -11.8, "DD-PBE0": -11.9, "HSE06, relaxed": -11.9}, "range_in_decades": 0.2, "log10_of_D_at_the_edge": {"r²SCAN": -11.8, "HSE06": -11.8, "HSE06, relaxed": -11.9}, "proton's_over_deuteron's_in_r²SCAN": 1.6}, "400 °C": {"log10_of_D_in_cm²/s": {"r²SCAN": -10.3, "HSE06": -10.4, "DD-PBE0": -10.4, "HISS": -10.5, "HSE06, relaxed": -10.4}, "range_in_decades": 0.2, "log10_of_D_at_the_edge": {"r²SCAN": -10.3, "HSE06": -10.4, "DD-PBE0": -10.9, "HISS": -10.5, "HSE06, relaxed": -10.4}, "proton's_over_deuteron's_in_r²SCAN": 1.5}}, "Arrhenius_fit_of_D": {"activation_energy_eV": {"r²SCAN": 1.12, "HSE06": 1.13, "DD-PBE0": 1.12, "HISS": 1.13, "HSE06, relaxed": 1.14}, "log10_of_D0_in_cm²/s": {"r²SCAN": -1.9, "HSE06": -1.9, "DD-PBE0": -2.0, "HISS": -2.0, "HSE06, relaxed": -1.9}}, "notes": ["The defect was undone at 73 minima of charge +1, and the film gained under 0.05 eV at each.", "At 1 of these sites and saddles the modes failed, or didn't suit a minimum or a saddle, so the others' stand in."], "run_times": ["rough r²SCAN relaxations of a search, in our DFT code, 75 runs (180 atoms): 41 to 172 s each on 4 vCPUs (AMD EPYC, Intel Xeon).", "rough r²SCAN searches for saddles, from guesses or nudged elastic bands, with their descents, in our DFT code, 210 runs (181 atoms): 106 to 5,743 s each on 4 vCPUs (AMD EPYC, Intel Xeon).", "rough r²SCAN nudged elastic bands with twice the images, and their saddles and descents, in our DFT code (181 atoms): 1,015 s on 8 vCPUs (AMD EPYC).", "rough r²SCAN searches for saddles, from guesses or nudged elastic bands, with their descents, in our DFT code, 11 runs (181 atoms): 184 to 941 s each on 8 vCPUs (AMD EPYC, Intel Xeon).", "rough r²SCAN relaxations of a search, in our DFT code, 4 runs (180 atoms): 39 to 89 s each on 8 vCPUs (AMD EPYC, Intel Xeon).", "r²SCAN relaxation and single point, in our DFT code, 7 runs (181 atoms): 179 to 379 s each on 8 vCPUs (AMD EPYC, Intel Xeon).", "single points in HSE06, DD-PBE0, HISS, with the search for lower states, in our DFT code, 11 runs (181 atoms): 802 to 2,669 s each on 16 vCPUs (AMD EPYC, Intel Xeon).", "HSE06 relaxation and single point, in our DFT code, 4 runs (181 atoms): 568 to 1,667 s each on 16 vCPUs (AMD EPYC, Intel Xeon).", "the whole cell's rough r²SCAN force constants, by finite differences, in our DFT code, 12 runs (181 atoms): 8,213 to 22,207 s each on 4 vCPUs (AMD EPYC, Intel Xeon).", "HSE06 relaxation and single point, in our DFT code, 3 runs (181 atoms): 26 to 35 s each on one H100.", "the whole cell's rough r²SCAN force constants, by finite differences, in our DFT code, 12 runs (181 atoms): 143 to 192 s each on one H100.", "single points in HSE06, DD-PBE0, HISS, with the search for lower states, in our DFT code, 13 runs (181 atoms): 40 to 67 s each on one H100.", "r²SCAN saddle search and single point, in our DFT code, 17 runs (181 atoms): 229 to 542 s each on 8 vCPUs (AMD EPYC, AMD EPYC 9755, Intel Xeon).", "HSE06 saddle search and single point, in our DFT code, 12 runs (181 atoms): 29 to 53 s each on one H100.", "HSE06 saddle search and single point, in our DFT code, 5 runs (181 atoms): 991 to 2,165 s each on 16 vCPUs (AMD EPYC, Intel Xeon).", "the molecule H₂ in each method, in our DFT code (2 atoms): 43 s on one H200."]}